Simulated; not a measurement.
{"material": "amorphous Ge₂₁In₁₉Te₆₀", "family": "selector and phase-change alloys", "design": {"base": "Te", "second": "In", "second_percent": 19, "third": "Ge", "third_percent": 21, "fourth": null, "fourth_percent": 0}, "nominal_atomic_percent": {"Ge": 21.0, "In": 19.0, "Te": 60.0}, "method": "One cell of this glass, which learned potentials quenched from the melt and DFT then relaxed. One cell's values scatter about the glass's. The melts were cooled under a load, which was chosen to bring six trial glasses near their measured densities. So fast a quench leaves more disorder than a real glass has, and the composition may really crystallise or unmix. VASP then calculated the cells in r²SCAN+rVV10 at one k-point, without spin. A cell counts as relaxed if no force is over 0.15 eV/Å. A learned potential proposes how the ions follow a strain or a field, and directions in which it slides are pinned. That can leave one cell's modulus a fifth too high. The moduli are Voigt's averages, an upper bound. Neighbours are counted within 0.4 Å of the sum of their covalent radii but not across four-membered rings, and their means are over the atoms. The mean bond length averages each kind of bond's median. The formation energy is from the elements' crystals and molecules, whose runs had their own cutoff and k-meshes, with no correction. The electrons' responses are plain r²SCAN's. The spectrum is of independent electrons on a finer mesh, with the empty bands raised by HSE06's shift. Tauc's line is fitted where α is 100,000 to 400,000 per cm. The index is at 1550 nm, from that spectrum alone. The index leaves out the defects' absorption, below the Tauc gap or under 0.25 eV in r²SCAN. A nearly gapless cell's index can be a fifth from the others'.", "check_against_measurements": {"summary": "Against measurements on chalcogenide films and glasses, this method's mean error, and its root-mean-square error in a change, were: density 3% low and 4% (32 cases, and 1 with no value); Young's modulus 14% low and 20% (32 cases); index 7% high and 11% (18 cases); dielectric constant κ 4% high and 24% (8 cases, and 2 with no value); Tauc gap 22% low and 29% (27 cases). Over amorphous materials of all sorts, they were 1% high and 2% for 50 bond lengths, and 1% high and 13% for 53 coordination numbers. Between like materials the Tauc gap did no better than predicting no change. There were too few cases to judge dielectric constant κ. No formation energy or thermal conductivity was compared.", "properties": {"density": {"bar": "met", "least_change_taken_as_resolved": "10%"}, "Young's modulus": {"bar": "missed, with an error in a change of 20%, against a bar of 13% and 44% for predicting no change", "least_change_taken_as_resolved": "22%"}, "refractive index": {"bar": "missed, with an error in a change of 11%, against a bar of 3.5% and 22% for predicting no change", "least_change_taken_as_resolved": "13%"}, "mean bond length": {"bar": "missed, with an error in a change of 2.7% among films, against a bar of 2% and 22% for predicting no change", "least_change_taken_as_resolved": "4%"}, "mean coordination number": {"bar": "missed, with an error in a change of 13% (15% among films), against a bar of 10% and 69% for predicting no change", "least_change_taken_as_resolved": "17%"}}, "failed": {"Tauc gap, between like materials": "an error in a change of 29%, against a bar of 9% and 24% for predicting no change"}}, "atoms_in_the_cell": {"Ge": 21, "In": 18, "Te": 59}, "density_g_per_cm3": 5.633, "youngs_modulus_gpa": 27.099, "mean_coordination": 3.061, "mean_bond_length_angstrom": 2.801, "formation_energy_ev_per_atom": -0.114, "static_dielectric_constant": 22.209, "refractive_index": 4.082, "tauc_gap_ev": 0.694, "bulk_modulus_gpa": 21.664, "shear_modulus_gpa": 10.491, "electronic_dielectric_constant": 13.581, "hse06_gap_between_levels_at_gamma_ev": 0.86, "failures": [], "structure_from_the_learned_potential": {"cubic_cell_side_angstrom": 14.753, "positions_angstrom": {"Ge": [[10.678, 5.798, 0.459], [4.971, 3.989, 8.073], [11.914, 1.872, 7.323], [4.229, 9.336, 9.661], [14.334, 6.608, 14.409], [12.746, 0.229, 14.7], [5.016, 14.015, 12.833], [7.061, 1.152, 10.815], [14.34, 3.847, 10.857], [6.145, 11.268, 0.202], [3.838, 10.661, 2.56], [11.244, 7.087, 11.837], [12.654, 12.499, 14.633], [4.92, 14.532, 1.944], [8.656, 13.65, 13.135], [10.07, 4.062, 4.237], [5.722, 4.799, 4.082], [14.585, 13.496, 8.637], [12.271, 9.324, 8.092], [2.622, 6.972, 2.953], [1.44, 13.965, 4.213]], "In": [[7.727, 12.13, 2.932], [6.235, 5.566, 11.4], [8.862, 4.418, 8.557], [9.697, 8.893, 4.971], [11.296, 0.631, 11.045], [0.753, 3.807, 7.503], [3.222, 8.06, 13.758], [9.134, 1.386, 3.039], [13.839, 0.209, 4.762], [3.484, 1.661, 10.593], [2.109, 8.747, 6.058], [3.609, 1.726, 4.954], [8.456, 11.916, 7.121], [10.027, 9.494, 0.313], [0.721, 13.757, 12.478], [8.588, 8.776, 9.029], [12.805, 7.565, 3.871], [0.736, 7.786, 10.706]], "Te": [[9.393, 2.514, 6.54], [2.828, 7.497, 8.465], [12.375, 13.906, 7.005], [6.453, 8.445, 10.895], [2.674, 14.362, 6.485], [7.946, 14.15, 0.977], [8.262, 3.589, 11.143], [13.593, 3.016, 5.535], [14.148, 5.846, 8.891], [9.038, 7.684, 13.108], [0.719, 11.105, 6.079], [12.601, 9.198, 1.428], [3.167, 4.323, 6.145], [4.331, 8.456, 4.342], [0.848, 1.785, 9.442], [1.622, 5.881, 12.72], [3.823, 12.671, 0.138], [3.479, 1.866, 13.466], [10.516, 6.672, 9.263], [9.025, 3.651, 0.748], [5.622, 8.589, 0.247], [7.387, 9.285, 6.493], [9.389, 13.276, 4.903], [8.084, 5.372, 2.774], [4.251, 11.246, 7.891], [0.176, 11.463, 13.996], [12.483, 4.938, 2.413], [11.959, 3.043, 9.785], [13.085, 13.273, 10.89], [10.342, 11.012, 9.126], [1.329, 11.603, 3.113], [9.057, 14.718, 9.497], [3.088, 13.518, 10.932], [6.693, 5.745, 7.347], [12.051, 0.425, 2.507], [0.129, 1.378, 13.837], [5.756, 5.503, 14.126], [6.255, 2.153, 4.271], [12.171, 4.965, 13.078], [3.796, 4.649, 10.296], [12.09, 11.946, 2.357], [12.174, 10.103, 5.425], [10.816, 6.33, 5.629], [5.159, 12.623, 3.999], [13.022, 8.961, 11.724], [6.763, 11.7, 12.431], [0.637, 6.633, 4.765], [10.653, 1.35, 13.675], [3.709, 4.781, 2.167], [14.541, 10.687, 8.765], [0.188, 4.509, 1.225], [2.331, 1.016, 2.531], [1.477, 8.539, 1.224], [2.58, 9.942, 11.675], [6.003, 2.73, 14.231], [8.276, 9.37, 2.548], [5.513, 1.439, 8.454], [6.389, 12.69, 8.866], [10.571, 11.639, 13.227]]}}, "structure_relaxed_by_dft": {"cubic_cell_side_angstrom": 14.855, "positions_angstrom": {"Ge": [[10.832, 5.832, 0.545], [4.917, 4.025, 8.16], [11.609, 1.605, 7.412], [4.346, 9.37, 9.753], [14.373, 6.863, 14.35], [12.845, 0.187, 0.002], [5.02, 14.063, 12.959], [7.148, 1.223, 10.871], [14.382, 3.933, 10.738], [6.107, 11.312, 0.294], [3.958, 10.812, 2.594], [11.227, 7.127, 11.914], [12.754, 12.54, 14.751], [4.9, 14.671, 1.923], [8.706, 13.744, 13.297], [10.054, 4.252, 4.315], [5.747, 4.814, 4.071], [0.03, 13.532, 8.732], [12.47, 9.318, 8.152], [2.676, 7.072, 2.912], [1.383, 14.047, 4.265]], "In": [[7.901, 12.414, 3.108], [6.233, 5.652, 11.458], [8.749, 4.635, 8.555], [9.84, 9.167, 4.986], [11.481, 0.732, 11.092], [0.661, 3.607, 7.457], [3.284, 8.04, 13.816], [9.257, 1.541, 3.093], [13.888, 0.133, 4.91], [3.452, 1.617, 10.671], [2.154, 8.649, 6.111], [3.661, 1.678, 4.999], [8.586, 12.056, 7.241], [10.063, 9.562, 0.333], [0.728, 13.854, 12.609], [8.705, 8.902, 9.106], [12.844, 7.481, 3.915], [0.714, 7.945, 10.651]], "Te": [[9.175, 2.856, 6.468], [2.873, 7.497, 8.6], [12.742, 13.644, 7.105], [6.576, 8.564, 11.03], [2.668, 14.412, 6.535], [8.075, 14.319, 1.059], [8.31, 3.695, 11.157], [13.463, 2.881, 5.654], [14.36, 5.866, 8.732], [9.041, 7.716, 13.243], [0.825, 11.064, 6.145], [12.639, 9.083, 1.425], [3.122, 4.265, 6.199], [4.385, 8.531, 4.362], [0.793, 1.708, 9.518], [1.545, 5.984, 12.702], [3.754, 12.756, 0.155], [3.472, 1.855, 13.584], [10.57, 6.73, 9.305], [9.1, 3.707, 0.728], [5.677, 8.592, 0.259], [7.499, 9.434, 6.554], [9.583, 13.481, 5.09], [8.093, 5.461, 2.721], [4.42, 11.318, 8.045], [0.152, 11.491, 14.045], [12.623, 4.774, 2.403], [11.971, 3.137, 9.753], [13.242, 13.406, 10.966], [10.529, 11.083, 9.167], [1.375, 11.659, 3.204], [9.196, 0.016, 9.566], [3.075, 13.582, 11.015], [6.483, 5.977, 7.528], [12.089, 0.185, 2.573], [0.133, 1.367, 14.006], [5.741, 5.488, 14.191], [6.188, 2.153, 3.96], [12.341, 5.102, 13.189], [3.754, 4.605, 10.417], [12.253, 11.935, 2.385], [12.46, 10.095, 5.44], [10.73, 6.52, 5.66], [5.241, 12.806, 4.05], [13.001, 9.012, 11.701], [6.782, 11.795, 12.617], [0.679, 6.609, 4.685], [10.748, 1.275, 13.775], [3.711, 4.797, 2.253], [14.815, 10.593, 8.887], [0.182, 4.771, 1.061], [2.313, 0.97, 2.578], [1.554, 8.672, 1.183], [2.699, 9.979, 11.778], [6.04, 2.711, 14.111], [8.315, 9.629, 2.598], [5.562, 1.492, 8.504], [6.552, 12.784, 9.058], [10.634, 11.732, 13.361]]}}, "run_times": ["melt and quench on a learned NEP in LAMMPS, and an anneal on PET-MAD-S 1.6, 6 runs (98 to 102 atoms): 1,149 to 1,501 s each on 4 vCPUs (AMD EPYC).", "r²SCAN+rVV10 relaxation in VASP, 6 runs (98 to 102 atoms): 688 to 1,248 s each on 16 vCPUs (AMD EPYC).", "r²SCAN response to a field in VASP, 4 runs (98 to 102 atoms): 1,541 to 4,514 s each on 16 vCPUs (AMD EPYC, Intel Xeon).", "r²SCAN+rVV10 force constants in VASP, 4 runs (98 to 102 atoms): 732 to 1,401 s each on 16 vCPUs (AMD EPYC).", "r²SCAN+rVV10 elastic constants in VASP, 6 runs (98 to 102 atoms): 942 to 1,677 s each on 16 vCPUs (AMD EPYC, Intel Xeon).", "HSE06 levels in VASP, 4 runs (98 to 102 atoms): 149 to 462 s each on 16 vCPUs (AMD EPYC, Intel Xeon).", "r²SCAN optical spectrum in VASP, 4 runs (98 to 102 atoms): 541 to 654 s each on 16 vCPUs (AMD EPYC)."]}